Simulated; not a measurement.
{"formula": "MgCoPdO4", "space_group": "Imma", "property": "lattice thermal conductivity", "of": {"temperature_K": 300}, "method": {"name": "the phonons' Boltzmann equation with three-phonon, four-phonon and isotope scattering but none by spins, and wave-like tunnelling between branches, on forces from r²SCAN+U", "program": "The DFT code, phono3py 4.13 and FourPhonon 1.3, with our own scripts for the force constants", "known_error": "In our test of r²SCAN near 300 K on 44 crystals that are bonded in three dimensions, it lay typically 13% above single crystals' measured values and 50% above polycrystals', and one in ten was off by a factor of 2. None of those was a metal or a magnet, or held hydrogen."}, "notes": ["The conductivity is a mean over directions, for the perfect lattice as it is at 0 K, whether or not that survives to this temperature.", "The force constants were fitted to the forces in 50 randomly displaced supercells, without the long-range forces of Born charges, for which the crystal's gap in r²SCAN+U is too narrow.", "The forces are those of the antiferromagnetic state that was calculated, at 0 K. Heat that the spins carry is left out, and so is their scattering of phonons. That scattering would lower the lattice's part, above all where the spins are disordered. In our test at 300 K, MnF₂, MnO and MnTe, and NiO and Fe₂O₃ with a U, came out at 0.7 to 1.4 times their measured conductivities, but Cr₂O₃ at 3.4 times.", "The strongest bonds set the cubic forces' share, which says little of a loosely held atom.", "The carriers' medians are weighted by the heat that each mode carries, and that of the free path needn't be the product of the other two. These medians follow whichever modes still carry the heat, so more scattering can raise them.", "Branches are counted from the lowest at each wavevector.", "The phonons' mesh has 630 wavevectors, and a listed mode's share of the heat is that of all its equivalent wavevectors together. The modes nearest Γ also stand for the longer waves that the mesh misses, so their shares, and those of the lowest frequencies, depend on the mesh.", "Tunnelling between branches is in the conductivity, and is left out of the shares of the heat and of the medians.", "The grains' walls are taken to scatter every phonon. The values by axis within one grain include tunnelling.", "The crystal is taken as perfectly ordered, and any mixing of its elements on one kind of site, as in a solid solution, would usually lower the conductivity, and greatly if their masses differ widely.", "An element's sites are numbered in the order in which the structure lists them.", "The heat capacity and the diffusivity too are the vibrations' alone.", "Wavevectors q are in the reciprocal axes of the conventional cell.", "The remaining notes are on the crystal's structure and ground state.", "In our tests on oxides, the gap in r²SCAN with a U missed measured ones by 0.5 eV on average, and was about as often too wide as too narrow.", "r²SCAN+U can choose the wrong magnetic order, or give one to a crystal that really has none."], "caution": "Some of these results are doubtful; see the notes after them.", "structure": {"cell": {"a": 5.886, "b": 6.019, "c": 8.754}, "sites": [["Mg", "4e", 0, 0.25, 0.6429], ["Co", "4c", 0.25, 0.25, 0.25], ["Pd", "4a", 0, 0, 0], ["O", "8h", 0, 0.0167, 0.229], ["O", "8i", 0.2288, 0.25, -0.0001]], "relaxed_in": "r²SCAN+U (U = 2.3 eV on Co)", "starting_structure": "a calculated one from the Alexandria database"}, "values": {"conductivity_W_per_m_K": 24, "conductivity_by_axis_W_per_m_K": {"a": 23, "b": 30, "c": 20}, "isotopically_pure_conductivity_W_per_m_K": 24, "conductivity_in_100_nm_grains_W_per_m_K": 11, "conductivity_by_axis_within_one_100_nm_grain_W_per_m_K": {"a": 10, "b": 14, "c": 8.4}, "frequency_below_which_heat_is_carried_in_100_nm_grains_cm-1": {"50%": 96, "90%": 246}, "percent_of_heat_by_the_lowest_three_branches_in_100_nm_grains": 72, "lattice_thermal_diffusivity_mm2_per_s": 8.6, "isochoric_heat_capacity_MJ_per_m3_K": 2.82, "heat_carriers": {"median_free_path_nm": 140, "median_speed_km_per_s": 3.4, "median_lifetime_ps": 34, "percent_of_heat_capacity_that_carries_half_the_heat": 0.82}, "frequency_below_which_heat_is_carried_cm-1": {"50%": 69, "90%": 160}, "percent_of_heat_by_frequency_cm-1": {"0 to 25": 4, "25 to 50": 24, "50 to 75": 26, "75 to 100": 19, "100 to 125": 12, "125 to 150": 4, "150 to 175": 3, "175 to 200": 2, "200 to 225": 1, "225 to 250": 1, "over 250": 4}, "percent_of_heat_by_branch": {"1": 25, "2": 37, "3": 25, "4": 2, "5": 2, "6": 2, "7 to 42": 8}, "modes_that_carry_the_most_heat": [{"branch": 3, "at": "q = (0, 1/7, 0)", "equivalent_wavevectors": 2, "frequency_cm-1": 57, "speed_km_per_s": 7.1, "lifetime_ps": 100, "percent_of_heat": 3.8}, {"branch": 2, "at": "q = (1/9, 1/7, 1/5)", "equivalent_wavevectors": 8, "frequency_cm-1": 48, "speed_km_per_s": 3.8, "lifetime_ps": 90, "percent_of_heat": 2.6}, {"branch": 3, "at": "q = (1/9, 1/7, 0)", "equivalent_wavevectors": 4, "frequency_cm-1": 64, "speed_km_per_s": 6.4, "lifetime_ps": 55, "percent_of_heat": 2.6}, {"branch": 3, "at": "q = (1/9, 0, 0)", "equivalent_wavevectors": 2, "frequency_cm-1": 41, "speed_km_per_s": 6.4, "lifetime_ps": 120, "percent_of_heat": 2.5}, {"branch": 3, "at": "q = (0, 1/7, 1/5)", "equivalent_wavevectors": 4, "frequency_cm-1": 75, "speed_km_per_s": 6.7, "lifetime_ps": 44, "percent_of_heat": 2.3}, {"branch": 2, "at": "q = (1/9, 1/7, 0)", "equivalent_wavevectors": 4, "frequency_cm-1": 38, "speed_km_per_s": 4.1, "lifetime_ps": 120, "percent_of_heat": 2.3}, {"branch": 3, "at": "q = (1/9, 1/7, 1/5)", "equivalent_wavevectors": 8, "frequency_cm-1": 82, "speed_km_per_s": 6.1, "lifetime_ps": 30, "percent_of_heat": 2.2}, {"branch": 2, "at": "q = (1/9, 0, 0)", "equivalent_wavevectors": 2, "frequency_cm-1": 22, "speed_km_per_s": 3.4, "lifetime_ps": 330, "percent_of_heat": 2.0}], "heat_capacity_weighted_anharmonic_linewidth_percent_of_frequency": 0.96, "cubic_forces_at_classical_thermal_displacements_percent_of_harmonic": 16, "four_phonon_percent_of_heat_carrying_phonons_scattering": 3, "tunnelling_percent_of_conductivity": 1}, "ground_state": {"method": "r²SCAN+U", "program": "dft", "energy_above_hull_meV_per_atom": 70, "magnetic_order": "antiferromagnetic"}, "notes_on_the_results": {"notes": ["Those differ slightly, which adds to the error of any difference between the runs, and can by itself fail a check.", "The conductivity would be 3% higher without four-phonon scattering, and unchanged in the relaxation-time approximation.", "Our own correction for the longest sound waves, which phono3py's mesh samples poorly, gives 14% of the conductivity.", "By the fitted force constants, the lowest optical mode at Γ is 134 cm⁻¹, with 80% of its kinetic energy on Co and 14% on Pd; and the lowest mode of the waves that double the cell, at q = (1/2, 0, 1/2), is 80 cm⁻¹, moving the atoms mostly along b, with 49% of its kinetic energy on Pd, 24% on O (14% on O2 and 11% on O1) and 21% on Co. A mode can be low because its atoms are heavy, so these shares needn't show which atom is held most loosely.", "A separate calculation of its harmonic spectrum, by frozen waves, found no imaginary mode at its own wavevectors."]}, "run_times": {"this_property": ["Drawing of randomly displaced supercells: 2 s on 4 vCPUs (AMD EPYC).", "r²SCAN+U single point, 52 runs (spin-polarised): from 3.2 min (84 atoms, 18 k-points) to 30 min (140 atoms, 18 k-points) on 16 vCPUs (AMD EPYC), summing to 9.8 h.", "r²SCAN+U single point (140 atoms, 48 k-points, spin-polarised): 22 min on 32 vCPUs (AMD EPYC).", "r²SCAN+U single point, with its SCF unconverged (140 atoms, 12 k-points, spin-polarised): 2.2 h on 16 vCPUs (AMD EPYC).", "r²SCAN+U single point (140 atoms, 12 k-points, spin-polarised): 2.8 h on 32 vCPUs (Intel Xeon).", "phono3py and FourPhonon, phonon Boltzmann transport with three-phonon scattering and randomly sampled four-phonon processes, after a fit of force constants to given forces (14 atoms, 630 three-phonon q-points): 6.5 min on 16 vCPUs (AMD EPYC).", "Together these used 296 vCPU-hours."]}}